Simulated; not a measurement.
{"formula": "Cu2O", "space_group": "Fd-3m", "property": "Bader charges", "method": {"name": "r²SCAN, with Bader's analysis of the density", "program": "our DFT code", "known_error": "In our tests on over 100 crystals, our DFT code's and VASP's mean charges of an element differed by 0.01 e in the median, and by about 0.3 e at most, in perchlorates, where our DFT code's match a calculation with all the electrons."}, "notes": ["A Bader charge is not an oxidation state: in a salt it's usually smaller, and in an alloy it also counts how the atoms share the space.", "Our own script averages the atoms' charges, and gives any maximum of the density on a bond between two like atoms of a non-metal or metalloid to those atoms.", "The remaining notes are on the crystal's structure and ground state.", "r²SCAN binds monovalent Cu in oxides too weakly against divalent Cu and the metal, by about 0.1 eV for each Cu atom in our test against measurement. So it makes Cu₂O unstable against CuO and Cu, though the real one is stable.", "r²SCAN puts Cu's and Ag's filled d levels too high, so such a compound's gap is typically 0.8 to 1.5 eV too narrow, and can close."], "caution": "The crystal's structure or ground state is in some doubt; see the notes after the results.", "values": {"mean_charges_e": {"Cu": 0.59, "O": -1.17}, "mean_basin_volumes_Å3": {"Cu": 25.0, "O": 12.5}}, "structure": {"origin_choice": 2, "cell": {"a": 8.374}, "sites": [["Cu", "16c", 0, 0, 0], ["O", "8a", 0.125, 0.125, 0.125]], "relaxed_in": "r²SCAN", "starting_structure": "a calculated one from the Open Quantum Materials Database"}, "ground_state": {"method": "r²SCAN", "program": "our DFT code", "energy_above_hull_meV_per_atom": 241, "magnetic_order": "none"}, "notes_on_the_results": {"notes": ["The basins leave out 15% of the cell, where the density is under 0.001 electrons per bohr³.", "The remaining notes are on the crystal's structure and ground state.", "Another structure of this formula, a measured one (COD 9007497) in space group Pn-3m, lies 215 meV per atom below the crystal."]}, "run_times": {"this_property": ["Our DFT code, r²SCAN single point with Bader charges (6 atoms, 7×7×7 k-mesh): 7 s on 4 vCPUs (AMD EPYC)."]}}